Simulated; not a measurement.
{"formula": "Hg5CrO6", "space_group": "C2/c", "property": "band gap", "method": {"name": "HSE06, without phonons or spin–orbit coupling, but for the values that name the coupling", "program": "dft", "known_error": "In our tests on eight compounds of Cr, Fe, Co or Ni without moments, HSE06's gap was always wider than the measured one, by 0.5 to 2.3 eV, about as much as it lay above plain r²SCAN's."}, "notes": ["HSE06's band edges were sought on its k-mesh, at points where the ground state's bands lie at or near their edges, and where its own levels pointed to a narrower gap. So a place that symmetry doesn't fix is usually taken from those bands, and is only rough.", "Coordinates of k are in the reciprocal axes of the conventional cell."], "structure": {"cell": {"a": 11.245, "b": 11.748, "c": 6.677, "beta": 98.05}, "sites": [["Hg", "4a", 0, 0, 0], ["Hg", "8f", 0.1615, 0.226, 0.2909], ["Hg", "8f", 0.226, 0.4245, 0.1955], ["Cr", "4e", 0, 0.6824, 0.25], ["O", "8f", 0.0049, 0.2353, 0.5508], ["O", "8f", 0.1216, 0.3977, 0.791], ["O", "8f", 0.1428, 0.0506, 0.365]], "relaxed_in": "r²SCAN+U (U = 1 eV on Cr)", "starting_structure": "a measured one from the Crystallography Open Database"}, "values": {"band_gap_eV": 1.98, "gap_type": "indirect", "valence_top_at": "near k = (0, 0.15, 0)", "conduction_bottom_at": "zone-boundary point k = (0, 1, 0)", "least_direct_gap_eV": 2.18, "least_direct_gap_at": "zone-boundary point k = (0, 1, 0)", "band_gap_with_spin_orbit_eV": 1.99}, "ground_state": {"method": "r²SCAN+U", "program": "dft", "energy_above_hull_meV_per_atom": 0, "band_gap_eV": 1.33, "band_gap_with_spin_orbit_eV": 1.34, "magnetic_order": "none"}, "notes_on_the_results": {"notes": ["The gap with spin–orbit coupling is HSE06's, plus the 0.01 eV that the coupling adds to the gap in r²SCAN on this structure."]}, "run_times": {"this_property": ["HSE06 single point with band energies (24 atoms, 36 k-points, bands at 5 k-points): 27 s on 32 vCPUs (AMD EPYC).", "r²SCAN single point (24 atoms, 24 k-points): 31 s on 4 vCPUs (Intel Xeon).", "r²SCAN single point (24 atoms, 96 k-points): 23 s on 16 vCPUs (Intel Xeon).", "r²SCAN single point with band energies, 2 runs (24 atoms, 24 k-points): 18 s (bands at 15 k-points) and 28 s (bands at 67 k-points) on 16 vCPUs (Intel Xeon).", "r²SCAN single point with band energies (24 atoms, 24 k-points, bands at 11 k-points): 30 s on 4 vCPUs (Intel Xeon).", "r²SCAN+SOC single point with band energies (24 atoms, 24 k-points, with a search for the band edges over many further k-points): 32 s on 16 vCPUs (Intel Xeon).", "Together these used 45 vCPU-minutes.", "Of these, the runs added for a hybrid functional (methods run: HSE06) used 14 vCPU-minutes.", "Of these, the runs added for a study of the band edges with spin–orbit coupling (methods run: r²SCAN, r²SCAN+SOC) used 31 vCPU-minutes.", "A calculation may also rest on runs that weren't added for it."]}}